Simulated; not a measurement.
{"formula": "MgCd4O5", "space_group": "I4/m", "property": "lattice thermal conductivity", "of": {"temperature_K": 300}, "method": {"name": "the phonons' Boltzmann equation with three-phonon, four-phonon and isotope scattering, and wave-like tunnelling between branches, on forces from r²SCAN", "program": "The DFT code, phono3py 4.13 and FourPhonon 1.3, with our own scripts for the force constants", "known_error": "In our tests near 300 K, some in PBEsol, crystals that were too anharmonic for this method or had imaginary modes came out at 0.3 to 4 times the measured value."}, "notes": ["Mg and Cd are ordered here on sites with like surroundings, over which a real sample may mix them at random. The conductivity is the ordered model's. Scattering by disorder is left out, so the disordered alloy's may be several times lower, above all where it mixes unlike masses.", "An element's sites are numbered in the order in which the structure lists them.", "Wavevectors q are in the reciprocal axes of the conventional cell.", "The remaining notes are on the crystal's structure and ground state.", "The gap of an oxide of Zn, Cd, In or tetravalent Sn in r²SCAN is often half the real one."], "caution": "Some of these results are doubtful; see the notes after them.", "structure": {"cell": {"a": 7.316, "c": 4.623}, "sites": [["Mg", "2a", 0, 0, 0], ["Cd", "8h", 0.2016, 0.4023, 0], ["O", "2b", 0, 0, 0.5], ["O", "8h", 0.0878, 0.7193, 0]], "relaxed_in": "r²SCAN", "starting_structure": "a calculated one from the Alexandria database"}, "values": {"conductivity_W_per_m_K": null}, "ground_state": {"method": "r²SCAN", "program": "dft", "energy_above_hull_meV_per_atom": 45, "magnetic_order": "none"}, "notes_on_the_results": {"notes": ["The conductivity isn't settled, since at 300 K the calculated widths of its phonons are on average 13.2% of their frequencies, and we trust this perturbation theory only up to 8%. Without four-phonon scattering, whose calculated rates are unsure once they are so high, the mean width would be 5.9%. The fitted force constants give no imaginary phonon.", "The solution itself came to 3.38 W/(m K), as a mean over directions. That and the figures below may be far off, and count as no values. In our tests, crystals that were too anharmonic mostly came out at 0.4 to 0.9 times their measured conductivities, but CuI at 4 times. The force constants were fitted to the forces in 128 randomly displaced supercells, with Born charges found by perturbation theory with r²SCAN.", "By direction, the solution came to 3.53 W/(m K) in the plane of a and b, and 3.09 along c.", "The heat capacity is 2.91 MJ/(m³ K). In displacements as large as classical thermal motion's, the cubic forces are 20% of the harmonic ones. The strongest bonds set that figure, which says little of a loosely held atom. Over all the modes, most of which carry little heat, the phonons' widths are on average 13.2% of their frequencies, and would be 5.9% without four-phonon scattering. Four-phonon collisions make 18% of the scattering of those that carry the heat.", "Half of the heat is carried by phonons below 37 cm⁻¹, and nine tenths below 133, in a spectrum that reaches 517 and whose widest gap runs from 195 to 223. Half is carried by free paths of over 77 nm, in modes that hold 0.18% of the heat capacity. Half is carried by phonons that are faster than 2.8 km/s, and half by those that live longer than 21 ps. These medians follow whichever modes still carry the heat, so more scattering can raise them.", "By frequency, in steps of 50 cm⁻¹ from zero, the shares of the heat are 59, 29, 3, 2, 0 and 2%, with 4% above 300. By branch, counted from the lowest at each wavevector, the first 6 carry 21, 48, 18, 1, 0 and 0%, and the other 24 together 11%.", "These are the 8 modes with the largest shares of the heat on this mesh of 882 wavevectors, each with its number of equivalent wavevectors, its frequency, speed and lifetime, and their joint share: branch 2 at q = (1/7, 0, 0), ×4, 19 cm⁻¹, 2.9 km/s, 220 ps, 15.5%; branch 2 at q = (1/7, 1/7, 0), ×4, 26 cm⁻¹, 2.8 km/s, 130 ps, 7.6%; branch 3 at q = (1/7, 0, 0), ×4, 35 cm⁻¹, 5.3 km/s, 21 ps, 5.2%; branch 2 at q = (0, 0, 1/9), ×2, 23 cm⁻¹, 2.8 km/s, 91 ps, 4.7%; branch 1 at q = (0, 0, 1/9), ×2, 23 cm⁻¹, 2.8 km/s, 91 ps, 4.7%; branch 2 at q = (1/7, 0, 1/9), ×8, 29 cm⁻¹, 2.8 km/s, 31 ps, 4.1%; branch 1 at q = (1/7, 0, 0), ×4, 19 cm⁻¹, 2.9 km/s, 43 ps, 3.0%; branch 3 at q = (1/7, 1/7, 0), ×4, 50 cm⁻¹, 5.2 km/s, 14 ps, 3.0%. The modes nearest Γ also stand for the longer waves that the mesh misses, so their shares, and those of the lowest frequencies, depend on the mesh. The four-phonon rates are sampled at random, so the lifetime and share of a mode that is scattered mostly that way can be far off.", "It would be 32% higher without four-phonon scattering, the same with one isotope of each element, and 2% higher by relaxation times. Tunnelling between modes gives 15% of it, or 0.51 W/(m K), which is left out of the shares of the heat above. Our own correction for the longest sound waves, which phono3py's mesh samples poorly, gives 17% of the conductivity. In grains of 100 nm, whose walls scatter every phonon, it is 2.11 W/(m K), or 62% as much. Of the heat in those grains, tunnelling aside, half is carried below 63 cm⁻¹ and nine tenths below 271, and the lowest three branches carry 77%. With the bulk crystal's tunnelling, the conductivity within such a grain is 2.03 W/(m K) along a, 2.03 along b and 2.28 along c. Tunnelling isn't calculated again for the mean values without four-phonon scattering, with one isotope of each element and in grains, but is held at 0.51 W/(m K).", "By the fitted force constants, the lowest optical mode at Γ is 107 cm⁻¹, moving the atoms mostly along c, with 52% of its kinetic energy on O (49% on O1) and 48% on Mg; and the lowest mode of the waves that double the cell, at q = (1/2, 1/2, 0), is 75 cm⁻¹, moving the atoms mostly perpendicular to c, with 97% of its kinetic energy on Cd.", "At 300 K its phonons are strongly damped. Heat then also shifts their frequencies, which is left out, and can change the value by a third or more.", "A separate calculation of its harmonic spectrum, by frozen waves, found no imaginary mode at its own wavevectors."]}, "run_times": {"this_property": ["Drawing of randomly displaced supercells: 2 s on 4 vCPUs (AMD EPYC).", "r²SCAN single point, 78 runs: from 14 s (30 atoms, 12 k-points) to 49 s (50 atoms, 2×2×2 k-mesh) on 4 vCPUs (AMD EPYC), summing to 38 min.", "r²SCAN single point, 54 runs: from 10 s (50 atoms, 9 k-points) to 43 s (50 atoms, 3×3×3 k-mesh) on 16 vCPUs (AMD EPYC), summing to 14 min.", "r²SCAN DFPT permittivity and Born charges with their ground state (10 atoms, 160 k-points, further k-points of its own for the field's response): 31 s on 16 vCPUs (AMD EPYC).", "phono3py and FourPhonon, phonon Boltzmann transport with three-phonon scattering and randomly sampled four-phonon processes, after a fit of force constants to given forces (10 atoms, 882 three-phonon q-points): 2.6 min on 16 vCPUs (Intel Xeon).", "Together these used 7.2 vCPU-hours."]}}